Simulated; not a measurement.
{"formula": "Au7In2SnSb2", "space_group": "C2/m", "property": "optical response and colour of a metal", "method": {"name": "r²SCAN", "program": "dft", "known_error": "In our tests on 21 metals, its reflectance near 633 nm missed the measured one by 4 percentage points in the median, but by 19 to 28 in copper, TiN and AuAl₂, and in an earlier test by 38 in VN."}, "notes": ["The spectrum is that of independent particles, without local fields or spin–orbit coupling. The free electrons' damping isn't calculated, but taken as 0.1 eV. The transitions between bands are smeared by 0.1 eV, and their lifetimes, which would smooth peaks and dips, are left out.", "A reflectance is a flat surface's at normal incidence, and the colour is that of its mirror reflection in daylight. They and ε are means over polarisations. The film is free-standing and has that mean ε, and the sunlight is AM1.5G. The sphere is far smaller than the wavelength, and a value for a range is a mean over photon energy.", "r²SCAN puts the filled d bands of Au too high, so any transitions from them begin too low, in a true metal by some tenths of an eV.", "The lowest plasmon is taken as the first energy at which ε₁ rises through zero with an ε₂ under 2, or under 5 if that zero is sharp. The strongest peak of energy loss can lie far higher. Over 8 eV ε₁ often grazes zero, so the plasmon can be many eV wide, and another zero could have counted. Its energy hasn't been tested against measurement."], "values": {"unscreened_plasma_energy_of_free_electrons_eV": 5.39, "least_unscreened_plasma_energy_over_polarisations_eV": 2.86, "polarisation_of_plasmon_and_onset": "in the direction in which the crystal conducts best", "lowest_plasmon_eV": 10.97, "interband_onset_eV": null, "reflectance_percent": {"450 nm": 68, "550 nm": 73, "633 nm": 74, "650 nm": 74}, "permittivity_at_633_nm": {"ε1": -18, "ε2": 23}, "interband_ε2": {"0.5 eV": 101, "0.75 eV": 68, "1 eV": 47, "1.25 eV": 37, "1.5 eV": 33, "2 eV": 21, "3 eV": 9.6, "5 eV": 4.7}, "plasmonic_quality_−ε1/ε2_at_633_nm": 0.79, "colour_CIELAB": {"L*": 88, "a*": 0, "b*": 4, "C*": 4}, "sunlight_absorbed_by_an_opaque_piece_percent": 27, "daylight_through_a_10_nm_film_percent": 21, "width_of_hyperbolic_range_eV": 0.0, "absorption_of_a_small_sphere_in_water_um2_per_um3": {"400 to 700 nm": 15, "700 to 1350 nm": 2.9}, "mean_interband_ε2_from_800_to_2500_nm": 53}, "structure": {"cell": {"a": 6.075, "b": 5.618, "c": 16.135, "beta": 94.81}, "sites": [["Au", "2a", 0, 0, 0], ["Au", "4i", 0.111, 0, 0.423], ["Au", "8j", 0.2144, 0.2497, 0.8588], ["In", "4i", 0.0622, 0, 0.2577], ["Sn", "2b", 0, 0.5, 0], ["Sb", "4i", 0.3828, 0, 0.5763]], "relaxed_in": "r²SCAN", "starting_structure": "a calculated one from the Alexandria database"}, "ground_state": {"method": "r²SCAN", "program": "dft", "energy_above_hull_meV_per_atom": 104, "magnetic_order": "none"}, "notes_on_the_results": {"notes": ["The free electrons' plasma energy is 5.39 eV (6.5 along b, 6.1 along a and 2.9 perpendicular to the ab plane). The plasmon is given for light polarised in the direction in which the crystal conducts best. With the transitions between bands, the lowest plasmon lies at 10.97 eV, where that polarisation's ε₁ rises through zero and ε₂, with the free electrons' part, is 1.6.", "For light polarised in the direction in which the crystal conducts best, the ε₂ of the transitions between bands is already over 1 at 0.3 eV, the lowest energy that is looked at, so no onset is given. A clear window, in which it stays under 1 just above the plasmon, is looked for only where the plasmon lies under 5 eV.", "At 633 nm, by axis, ε is −26 + 17i along b, −18 + 20i perpendicular to the bc plane and −10 + 31i along c. Depending on the polarisation, the reflectance runs from 67 to 82%, a contrast of 15 points.", "The absorption of a small sphere of it in water has no strong, clear peak between 0.5 and 5 eV, but rises to 114 μm² per μm³ by 5 eV. The sphere's plasmon needs ε₁ near −3.5 and a small ε₂.", "From 0.36 eV to 1.49 eV, ε₁ is negative for one polarisation and positive for another. But to count as hyperbolic it has to be larger in size than ε₂ in both, and no such range is 0.05 eV wide. Within that stretch it comes nearest at 0.72 eV, where ε is −106 + 89i along b and 11 + 59i along c."]}, "run_times": {"this_property": ["r²SCAN single point with independent-particle optics (12 atoms, 256 k-points, 128-point k-mesh for the optics, 182 bands, k·p interpolation between the k-points): 1.7 min on 16 vCPUs (Intel Xeon)."]}}